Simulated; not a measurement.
{"formula": "CuMgPuSe3", "space_group": "P2_1/m", "property": "electric field gradients and quadrupole couplings", "method": {"name": "r²SCAN", "program": "dft", "known_error": "In our tests on 74 crystals, none a known magnet or with a U, 83 quadrupole couplings lay typically 10% from the measured ones, but small ones can be far off, and in four salts with nearly degenerate d orbitals Fe's Mössbauer splittings were mostly 1.6 to 3 times too large."}, "notes": ["The gradients are for atoms at rest. Vzz is the tensor's principal value of largest size. A coupling is the size of eQVzz/h, for the isotope's tabulated quadrupole moment Q (Stone, IAEA, INDC(NDS)-0833, 2021). A site's number counts its element's sites in the structure's order.", "Spin–orbit coupling is left out, which can move the gradients at and beside Pu. In our tests it moved some heavy elements' by next to nothing, and Bi's in Bi₂Se₃ by over half.", "The gradients are those of the magnetic state, whose order, uneven filling of the orbitals or slight distortion can give a site a gradient or an asymmetry that the structure's symmetry forbids. Where it makes a site's atoms differ, the largest is given. An NQR line leaves out the hyperfine field of that order, which would split it.", "The remaining notes are on the crystal's structure and ground state.", "A partly filled 5f shell has several states in r²SCAN, and a calculation can end in one that is up to 0.1 eV per atom above the lowest, with another gap and another ranking of the magnetic orders.", "r²SCAN puts the filled 5f levels of plutonium too high and the empty ones too low, so the real gap may be much wider than r²SCAN's.", "The ground state's two gaps alone don't show whether spin–orbit coupling has inverted the bands.", "r²SCAN can choose the wrong magnetic order, or give one to a crystal that really has none."], "caution": "Some of these results are doubtful; see the notes after them.", "structure": {"cell": {"a": 8.051, "b": 3.936, "c": 8.618, "beta": 102.57}, "sites": [["Cu", "2e", 0.0767, 0.25, 0.0715], ["Mg", "2e", 0.6594, 0.25, 0.6618], ["Pu", "2e", 0.182, 0.25, 0.7333], ["Se", "2e", 0.1014, 0.25, 0.361], ["Se", "2e", 0.5745, 0.25, 0.3418], ["Se", "2e", 0.7584, 0.25, 0.9873]], "relaxed_in": "r²SCAN", "starting_structure": "a calculated one from the Alexandria database"}, "values": {"sites": {"Cu": {"Vzz_1e21_V_per_m2": 1.35, "asymmetry": 0.57, "Vzz_axis": "along c (towards a neighbouring Se)", "isotope": "63Cu", "quadrupole_coupling_size_MHz": 7.16, "highest_NQR_line_MHz": 3.77}, "Mg": {"Vzz_1e21_V_per_m2": -0.52, "asymmetry": 0.19, "isotope": "25Mg", "quadrupole_coupling_size_MHz": 2.49, "highest_NQR_line_MHz": 0.742}, "Pu": {"Vzz_1e21_V_per_m2": null}, "Se1": {"Vzz_1e21_V_per_m2": 5.14, "asymmetry": 0.05}, "Se2": {"Vzz_1e21_V_per_m2": -3.64, "asymmetry": 0.01}, "Se3": {"Vzz_1e21_V_per_m2": -8.81, "asymmetry": 0.8}}}, "ground_state": {"method": "r²SCAN", "program": "dft", "energy_above_hull_meV_per_atom": 15, "magnetic_order": "ferromagnetic", "kind_of_order_is_decided_in_this_method": false}, "notes_on_the_results": {"notes": ["In 10²¹ V/m², Vzz comes out as −19.8 (asymmetry 0.80) at Pu. That isn't given as a value, since the f shell may be partly filled, and this calculation can't be relied on for which of its orbitals are filled.", "By Löwdin's projections, Cu's d orbitals hold 9.79 electrons, and dxy + dx²−y² − (dxz + dyz)/2 − dz² is +0.01, with z along the axis of Vzz. These counts move charge from anions to cations, so they compare only between sites with like neighbours, and to about 0.03 electron. A positive imbalance makes Vzz more positive, but uneven p orbitals, which aren't counted, often outweigh it.", "Where the asymmetry is near 1, Vzz's sign and axis say little.", "The remaining notes are on the crystal's structure and ground state.", "The ground state's moments on plutonium are the spins alone, without the orbital moments that spin–orbit coupling brings. The real moments on plutonium, and their order, may be quite different, or they may vanish.", "The magnetic order is undecided, since the lowest states are too close to rank with confidence.", "The gap depends on the order: in r²SCAN and on the same k-points, another state, with opposed spins and no net moment, has a gap that is 0.06 eV wider."]}, "run_times": {"this_property": ["r²SCAN single point with electric field gradients (12 atoms, 168 k-points, spin-polarised): 3.0 min on 16 vCPUs (Intel Xeon).", "r²SCAN single point (12 atoms, 168 k-points, spin-polarised): 84 s on 16 vCPUs (Intel Xeon).", "Together these used 71 vCPU-minutes."]}}